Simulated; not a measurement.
{"formula": "Y2Au2Al", "space_group": "P4/mbm", "property": "optical response and colour of a metal", "method": {"name": "r²SCAN", "program": "dft", "known_error": "In our tests on 21 metals, its reflectance near 633 nm missed the measured one by 4 percentage points in the median, but by 19 to 28 in copper, TiN and AuAl₂, and in an earlier test by 38 in VN."}, "notes": ["The spectrum is that of independent particles, without local fields or spin–orbit coupling. The free electrons' damping isn't calculated, but taken as 0.1 eV. The transitions between bands are smeared by 0.1 eV, and their lifetimes, which would smooth peaks and dips, are left out.", "A reflectance is a flat surface's at normal incidence, and the colour is that of its mirror reflection in daylight. They and ε are means over polarisations. The film is free-standing and has that mean ε, and the sunlight is AM1.5G. The sphere is far smaller than the wavelength, and a value for a range is a mean over photon energy. The dip is the lowest clear local minimum from 390 to 750 nm, and its place is only rough.", "r²SCAN puts the filled d bands of Au too high, so any transitions from them begin too low, in a true metal by some tenths of an eV.", "The lowest plasmon is taken as the first energy at which ε₁ rises through zero with an ε₂ under 2, or under 5 if that zero is sharp. The strongest peak of energy loss can lie far higher. Over 8 eV ε₁ often grazes zero, so the plasmon can be many eV wide, and another zero could have counted. Its energy hasn't been tested against measurement."], "values": {"unscreened_plasma_energy_of_free_electrons_eV": 4.44, "least_unscreened_plasma_energy_over_polarisations_eV": 3.82, "polarisation_of_plasmon_and_onset": "along c", "lowest_plasmon_eV": 11.16, "interband_onset_eV": null, "reflectance_percent": {"450 nm": 46, "550 nm": 50, "633 nm": 68, "650 nm": 69}, "permittivity_at_633_nm": {"ε1": -9.8, "ε2": 12}, "dip_in_reflectance": {"wavelength_nm": 420, "reflectance_percent": 44}, "interband_ε2": {"0.5 eV": 69, "0.75 eV": 46, "1 eV": 37, "1.25 eV": 28, "1.5 eV": 22, "2 eV": 11, "3 eV": 12, "5 eV": 6.0}, "plasmonic_quality_−ε1/ε2_at_633_nm": 0.81, "colour_CIELAB": {"L*": 78, "a*": 8, "b*": 7, "C*": 11}, "sunlight_absorbed_by_an_opaque_piece_percent": 37, "daylight_through_a_10_nm_film_percent": 36, "width_of_hyperbolic_range_eV": 0.0, "absorption_of_a_small_sphere_in_water_um2_per_um3": {"400 to 700 nm": 22, "700 to 1350 nm": 4.7}, "mean_interband_ε2_from_800_to_2500_nm": 38}, "structure": {"cell": {"a": 7.609, "c": 3.897}, "sites": [["Y", "4g", 0.1707, 0.6707, 0], ["Au", "4h", 0.3669, 0.8669, 0.5], ["Al", "2b", 0, 0, 0.5]], "relaxed_in": "r²SCAN", "starting_structure": "a calculated one from the Alexandria database"}, "ground_state": {"method": "r²SCAN", "program": "dft", "energy_above_hull_meV_per_atom": 100, "magnetic_order": "none"}, "notes_on_the_results": {"notes": ["The free electrons' plasma energy is 4.44 eV (3.8 across c and 5.5 along c). The plasmon is given for light polarised along c, where the crystal conducts best. That polarisation's ε₁ first rises through zero at 2.91 eV, but with an ε₂ of 7.8 that is too damped to count as a plasmon. The lowest zero that is sharp, or has little loss, is the plasmon at 11.16 eV.", "For light polarised along c, the ε₂ of the transitions between bands is already over 1 at 0.3 eV, the lowest energy that is looked at, so no onset is given. A clear window, in which it stays under 1 just above the plasmon, is looked for only where the plasmon lies under 5 eV.", "At 633 nm, by axis, ε is −8.9 + 15i across c and −12 + 7.2i along c. Depending on the polarisation, it reflects 63% across c and 76% along c, a contrast of 12 points by the unrounded values.", "The absorption of a small sphere of it in water has no strong, clear peak between 0.5 and 5 eV, but rises to 79 μm² per μm³ by 5 eV. The sphere's plasmon needs ε₁ near −3.5 and a small ε₂.", "From 6.03 eV to 7.10 eV, ε₁ is negative for one polarisation and positive for another, and that is the widest of several such stretches. But to count as hyperbolic it has to be larger in size than ε₂ in both, and no such range is 0.05 eV wide. Within that stretch it comes nearest at 6.29 eV, where ε is −1.1 + 4.4i across c and 1.0 + 3.9i along c."]}, "run_times": {"this_property": ["r²SCAN single point with independent-particle optics (10 atoms, 252 k-points, 63-point k-mesh for the optics, 150 bands, k·p interpolation between the k-points): 2.3 min on 4 vCPUs (Intel Xeon)."]}}